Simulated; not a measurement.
{"formula": "Cs2TcCl6", "space_group": "Fm-3m", "property": "relaxed structure and formation energy", "method": {"name": "r²SCAN+rVV10", "program": "dft"}, "notes": ["A learned potential took the relaxation's first steps, and DFT finished it. No distortion of lower symmetry was looked for, except any that an order of spins or orbitals brings, so the crystal may be unstable against one.", "The hull is built from a list of measured and predicted phases of these elements, in the same method. Most of those were relaxed by a learned potential and then loosely by DFT, which in a few left the potential's cell as it was.", "In our tests the cohesive energies of 22 transition metals missed by 0.4 eV per atom on average, and a compound carries its elements' errors in proportion.", "The density takes Tc's mass number as 98.", "The formation energy is relative to bcc Cs, hcp Tc and Cl₂ molecules.", "Our list of phases has no other structure of this formula, so none was compared.", "The relaxed crystal is itself among the listed phases, one from the Materials Project.", "Technetium has no stable isotope, so this crystal is radioactive.", "Its gap is called direct or indirect in the zone of the magnetic cell, which is twice as large as the crystal's primitive cell and folds its bands.", "Without a U, the gap in r²SCAN+rVV10 of a compound with moments on an open d shell can be several times too narrow.", "r²SCAN+rVV10 can choose the wrong magnetic order, or give one to a crystal that really has none."], "values": {"formation_energy_eV_per_atom": -1.795, "energy_above_hull_meV_per_atom": 0, "cohesive_energy_eV_per_atom": 3.58, "band_gap_eV": 2.06, "gap_is_direct": false, "least_direct_gap_eV": 2.16, "density_g_per_cm3": 3.65, "volume_Å3_per_atom": 29.13, "magnetic_order": "antiferromagnetic", "kind_of_order_is_decided_in_this_method": true, "net_moment_μB_per_formula_unit": 0.0, "dimensions_of_bonding": 3, "is_polar": false, "nearest_neighbours_Å": {"Tc–Cl": 2.37, "Cs–Cl": 3.6}, "neighbours": {"Cs": "12 Cl at 3.60 Å [CsCl₁₂ cuboctahedron]", "Tc": "6 Cl at 2.37 Å [TcCl₆ octahedron]", "Cl": "1 Tc at 2.37 Å and 4 Cs at 3.60 Å"}, "lowest_mixture_of_other_formulas": [{"formula": "TcCl4", "space_group": "Pbca", "share_of_atoms": 0.556, "formation_energy_eV_per_atom": -1.039, "structure_is_from": "the Materials Project"}, {"formula": "CsCl", "space_group": "Pm-3m", "share_of_atoms": 0.444, "formation_energy_eV_per_atom": -2.341, "structure_is_from": "the Materials Project"}], "energy_above_that_mixture_meV_per_atom": -177}, "structure": {"cell": {"a": 10.16}, "sites": [["Cs", "8c", 0.25, 0.25, 0.25], ["Tc", "4a", 0, 0, 0], ["Cl", "24e", 0.2331, 0, 0]], "relaxed_in": "r²SCAN+rVV10", "before_relaxation": {"source": "a calculated one from the Materials Project", "space_group": "Fm-3m", "cell": {"a": 10.365}, "sites": [["Cs", "8c", 0.25, 0.25, 0.25], ["Tc", "4a", 0, 0, 0], ["Cl", "24e", 0.2285, 0, 0]]}}, "notes_on_the_results": {"on_the_method": {"known_error": "On compounds with a large volume per atom in our tests, it missed measured formation enthalpies by 0.06 eV per atom and volumes by 1.7% on average. Its competing phases and elements may have used any of our builds. Put on one zero, their energies agreed within 0.13 meV per atom in nine of ten, but about one magnetic run in fifty ended in another state."}}, "run_times": {"relaxation_and_ground_state": ["r²SCAN+rVV10 single point, 7 runs: from 6 s (9 atoms, 4×4×4 k-mesh, spin-polarised) to 30 s (18 atoms, 108 k-points, spin-polarised) on 4 vCPUs, summing to 94 s.", "r²SCAN+rVV10 relaxation (9 atoms, 4×4×4 k-mesh, spin-polarised, 5 steps): 10 s on 4 vCPUs (AMD EPYC 9R14).", "r²SCAN+rVV10 single point with band energies, 2 runs (18 atoms, 108 k-points, spin-polarised): 42 s (bands at 13 k-points) and 74 s (bands at 30 k-points) on 4 vCPUs (Intel Xeon 6975P-C).", "Together these used 15 vCPU-minutes."]}}